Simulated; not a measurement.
{"material": "amorphous Ga₀.₉Ti₀.₁O₁.₅₅ on GaN", "family": "amorphous insulators on GaN and silicon carbide", "design": {"channel": "GaN", "host": "Ga", "guest": "Ti", "share": 0.1, "nitrogen": 0}, "what": "one periodic stack of amorphous Ga₀.₉Ti₀.₁O₁.₅₅ and GaN(0001), with two interfaces", "formula": "Ga164Ti5H18N120O85", "method": "Quenched from the melt with the learned potential PET-MAD, and partly relaxed in r²SCAN with the channel's inner planes held. The barriers use this stack's line-up, HSE06 edges for the channel, and dielectric-dependent PBE0 edges for the vibrating glass. The channel is two mirrored halves, whose backs are capped with hydrogen and face each other across a gap.", "check_against_measurements": {"summary": "Barriers for holes were compared with 18 photoemission values from three groups, mostly of simple oxides on GaN. A change of insulator within one group's values was 0.63 eV off, against 1.03 eV for predicting no change, but among the metal oxides alone it was hardly better than predicting no change. Barriers for electrons failed the same check (1.6 eV off, no better than no change), and oxynitrides, the interface's own dipole and the other properties are unchecked.", "properties": {"barrier for holes": {"bar": "missed, with an error in a change of 0.63 eV, where 0.5 was allowed and predicting no change gives 1.03", "least_change_taken_as_resolved": "0.65 eV"}}, "failed": {"barrier for electrons": "an error in a change of 1.63 eV, against a bar of 0.50 and 1.60 for predicting no change"}}, "known_limit": "Against 12 measured cases on GaN and SiC, ten of this method's conduction edges were within about 0.8 eV, as often high as low. MgO's was about 3 eV too low, and that of an oxide of Al and Ti 1.5 eV too high. So a change in the barrier for electrons between insulators was no better than predicting none.", "caveats": ["By our own rule, a cell is partly crystallised if its cations' strongest Bragg peak is over half a perfect crystal's. Glassy ones have 0.15 to 0.4 of it, and some lie between.", "The hybrid's gaps of these glasses can miss those of real films by about 2 eV either way. Silica's is 9.9 eV against a measured 8.9 (Afanas'ev and Stesmans, 2000), and MgO's barriers on GaN are 2.3 eV for holes and 0.1 for electrons, against a measured 1.2 and 2.8 (Supardan and colleagues, 2019)."], "against_photoemission": "This very pair wasn't compared. In the check's Ga₂O₃ on GaN, the insulator's conduction edge over the channel's valence edge is 0.38 eV below one group's measured value, and the barrier for holes is within 0.1 eV of one group's measured value. This design may miss by another amount.", "quench_ps": 13.8, "partly_crystallised": false, "strongest_bragg_peak_of_the_cations": 0.198, "barriers_ev": {"electrons": 1.143, "holes": 0.541}, "r2scan_gap_at_one_k_point_ev": 1.76, "largest_force_left_ev_angstrom": 0.097, "structure_from_learned_potential": {"lattice_angstrom": [[9.567, 5.524, 0.0], [-9.567, 5.524, 0.0], [0.0, 0.0, 48.086]], "sites_fractional": [["Ga", 0.9976, 0.4981, 0.5807], ["Ga", 0.1643, 0.8349, 0.584], ["Ga", 0.9971, 0.0021, 0.5819], ["Ga", 0.1652, 0.3352, 0.5826], ["Ga", 0.3284, 0.663, 0.5846], ["Ga", 0.3337, 0.1699, 0.5815], ["Ga", 0.5052, 0.4946, 0.5869], ["Ga", 0.6658, 0.8291, 0.5824], ["Ga", 0.4989, 0.9976, 0.5836], ["Ga", 0.665, 0.3241, 0.5809], ["Ga", 0.8328, 0.6641, 0.5817], ["Ga", 0.8286, 0.1611, 0.585], ["N", 0.1656, 0.6683, 0.57], ["N", 0.3319, 0.9997, 0.5706], ["N", 0.1641, 0.1679, 0.5692], ["N", 0.3381, 0.5002, 0.5722], ["N", 0.4957, 0.8281, 0.5711], ["N", 0.503, 0.3334, 0.5695], ["N", 0.6643, 0.6605, 0.57], ["N", 0.8302, 0.9979, 0.5694], ["N", 0.6641, 0.1578, 0.5691], ["N", 0.8305, 0.4967, 0.5689], ["N", 0.999, 0.8344, 0.5705], ["N", 0.9956, 0.3286, 0.57], ["Ga", 0.1672, 0.6675, 0.5294], ["Ga", 0.3335, 1.0, 0.5296], ["Ga", 0.1662, 0.167, 0.529], ["Ga", 0.3351, 0.5005, 0.5304], ["Ga", 0.4993, 0.8326, 0.5299], ["Ga", 0.5007, 0.3345, 0.5292], ["Ga", 0.6656, 0.6651, 0.5296], ["Ga", 0.8328, 0.0002, 0.5293], ["Ga", 0.6667, 0.165, 0.529], ["Ga", 0.8328, 0.4995, 0.5287], ["Ga", 0.0002, 0.8337, 0.5294], ["Ga", 0.9988, 0.3316, 0.5294], ["N", 0.0, 0.5, 0.5162], ["N", 0.1667, 0.8333, 0.5162], ["N", 0.0, 0.0, 0.5162], ["N", 0.1667, 0.3333, 0.5162], ["N", 0.3333, 0.6667, 0.5162], ["N", 0.3333, 0.1667, 0.5162], ["N", 0.5, 0.5, 0.5162], ["N", 0.6667, 0.8333, 0.5162], ["N", 0.5, 0.0, 0.5162], ["N", 0.6667, 0.3333, 0.5162], ["N", 0.8333, 0.6667, 0.5162], ["N", 0.8333, 0.1667, 0.5162], ["Ga", 0.0, 0.5, 0.4755], ["Ga", 0.1667, 0.8333, 0.4755], ["Ga", 0.0, 0.0, 0.4755], ["Ga", 0.1667, 0.3333, 0.4755], ["Ga", 0.3333, 0.6667, 0.4755], ["Ga", 0.3333, 0.1667, 0.4755], ["Ga", 0.5, 0.5, 0.4755], ["Ga", 0.6667, 0.8333, 0.4755], ["Ga", 0.5, 0.0, 0.4755], ["Ga", 0.6667, 0.3333, 0.4755], ["Ga", 0.8333, 0.6667, 0.4755], ["Ga", 0.8333, 0.1667, 0.4755], ["N", 0.1667, 0.6667, 0.4622], ["N", 0.3333, 1.0, 0.4622], ["N", 0.1667, 0.1667, 0.4622], ["N", 0.3333, 0.5, 0.4622], ["N", 0.5, 0.8333, 0.4622], ["N", 0.5, 0.3333, 0.4622], ["N", 0.6667, 0.6667, 0.4622], ["N", 0.8333, 1.0, 0.4622], ["N", 0.6667, 0.1667, 0.4622], ["N", 0.8333, 0.5, 0.4622], ["N", 0.0, 0.8333, 0.4622], ["N", 1.0, 0.3333, 0.4622], ["Ga", 0.1667, 0.6667, 0.4215], ["Ga", 0.3333, 1.0, 0.4215], ["Ga", 0.1667, 0.1667, 0.4215], ["Ga", 0.3333, 0.5, 0.4215], ["Ga", 0.5, 0.8333, 0.4215], ["Ga", 0.5, 0.3333, 0.4215], ["Ga", 0.6667, 0.6667, 0.4215], ["Ga", 0.8333, 1.0, 0.4215], ["Ga", 0.6667, 0.1667, 0.4215], ["Ga", 0.8333, 0.5, 0.4215], ["Ga", 0.0, 0.8333, 0.4215], ["Ga", 1.0, 0.3333, 0.4215], ["N", 0.0, 0.5, 0.4081], ["N", 0.1667, 0.8333, 0.4081], ["N", 0.0, 0.0, 0.4081], ["N", 0.1667, 0.3333, 0.4081], ["N", 0.3333, 0.6667, 0.4081], ["N", 0.3333, 0.1667, 0.4081], ["N", 0.5, 0.5, 0.4081], ["N", 0.6667, 0.8333, 0.4081], ["N", 0.5, 0.0, 0.4081], ["N", 0.6667, 0.3333, 0.4081], ["N", 0.8333, 0.6667, 0.4081], ["N", 0.8333, 0.1667, 0.4081], ["Ga", 0.0, 0.5, 0.3674], ["Ga", 0.1667, 0.8333, 0.3674], ["Ga", 0.0, 0.0, 0.3674], ["Ga", 0.1667, 0.3333, 0.3674], ["Ga", 0.3333, 0.6667, 0.3674], ["Ga", 0.3333, 0.1667, 0.3674], ["Ga", 0.5, 0.5, 0.3674], ["Ga", 0.6667, 0.8333, 0.3674], ["Ga", 0.5, 0.0, 0.3674], ["Ga", 0.6667, 0.3333, 0.3674], ["Ga", 0.8333, 0.6667, 0.3674], ["Ga", 0.8333, 0.1667, 0.3674], ["N", 0.1667, 0.6667, 0.3541], ["N", 0.3333, 1.0, 0.3541], ["N", 0.1667, 0.1667, 0.3541], ["N", 0.3333, 0.5, 0.3541], ["N", 0.5, 0.8333, 0.3541], ["N", 0.5, 0.3333, 0.3541], ["N", 0.6667, 0.6667, 0.3541], ["N", 0.8333, 1.0, 0.3541], ["N", 0.6667, 0.1667, 0.3541], ["N", 0.8333, 0.5, 0.3541], ["N", 0.0, 0.8333, 0.3541], ["N", 1.0, 0.3333, 0.3541], ["H", 0.3333, 1.0, 0.3329], ["H", 0.1667, 0.1667, 0.3329], ["H", 0.3333, 0.5, 0.3329], ["H", 0.5, 0.8333, 0.3329], ["H", 0.6667, 0.6667, 0.3329], ["H", 0.6667, 0.1667, 0.3329], ["H", 0.8333, 0.5, 0.3329], ["H", 0.0, 0.8333, 0.3329], ["H", 1.0, 0.3333, 0.3329], ["Ga", 0.0059, 0.5035, 0.0006], ["Ga", 0.1675, 0.832, 0.0007], ["Ga", 0.0037, 0.0028, 0.9996], ["Ga", 0.17, 0.3304, 0.0022], ["Ga", 0.3352, 0.6617, 0.9999], ["Ga", 0.3373, 0.1651, 0.9989], ["Ga", 0.5042, 0.4991, 0.0017], ["Ga", 0.6704, 0.8335, 0.0014], ["Ga", 0.4998, 0.9959, 0.0012], ["Ga", 0.6714, 0.335, 0.0001], ["Ga", 0.8362, 0.6679, 0.0003], ["Ga", 0.8407, 0.1685, 0.9984], ["N", 0.1734, 0.6682, 0.0136], ["N", 0.336, 0.9992, 0.0142], ["N", 0.1705, 0.1631, 0.0136], ["N", 0.3364, 0.4979, 0.014], ["N", 0.5016, 0.8298, 0.0135], ["N", 0.5036, 0.3314, 0.0133], ["N", 0.6691, 0.667, 0.0141], ["N", 0.8361, 0.0023, 0.0133], ["N", 0.6708, 0.1658, 0.0115], ["N", 0.8361, 0.5023, 0.0138], ["N", 0.0004, 0.8345, 0.013], ["N", 0.0033, 0.333, 0.0137], ["Ga", 0.1678, 0.667, 0.054], ["Ga", 0.3335, 0.0002, 0.0541], ["Ga", 0.1674, 0.1655, 0.0541], ["Ga", 0.3338, 0.5001, 0.0544], ["Ga", 0.4999, 0.8325, 0.0541], ["Ga", 0.5002, 0.3323, 0.0539], ["Ga", 0.6672, 0.6668, 0.0544], ["Ga", 0.8341, 0.001, 0.0539], ["Ga", 0.6677, 0.1668, 0.0534], ["Ga", 0.8337, 0.5006, 0.0541], ["Ga", 0.9999, 0.8337, 0.0538], ["Ga", 1.0, 0.3331, 0.0541], ["N", 0.0, 0.5, 0.0673], ["N", 0.1667, 0.8333, 0.0673], ["N", 0.0, 0.0, 0.0673], ["N", 0.1667, 0.3333, 0.0673], ["N", 0.3333, 0.6667, 0.0673], ["N", 0.3333, 0.1667, 0.0673], ["N", 0.5, 0.5, 0.0673], ["N", 0.6667, 0.8333, 0.0673], ["N", 0.5, 0.0, 0.0673], ["N", 0.6667, 0.3333, 0.0673], ["N", 0.8333, 0.6667, 0.0673], ["N", 0.8333, 0.1667, 0.0673], ["Ga", 0.0, 0.5, 0.108], ["Ga", 0.1667, 0.8333, 0.108], ["Ga", 0.0, 0.0, 0.108], ["Ga", 0.1667, 0.3333, 0.108], ["Ga", 0.3333, 0.6667, 0.108], ["Ga", 0.3333, 0.1667, 0.108], ["Ga", 0.5, 0.5, 0.108], ["Ga", 0.6667, 0.8333, 0.108], ["Ga", 0.5, 0.0, 0.108], ["Ga", 0.6667, 0.3333, 0.108], ["Ga", 0.8333, 0.6667, 0.108], ["Ga", 0.8333, 0.1667, 0.108], ["N", 0.1667, 0.6667, 0.1213], ["N", 0.3333, 1.0, 0.1213], ["N", 0.1667, 0.1667, 0.1213], ["N", 0.3333, 0.5, 0.1213], ["N", 0.5, 0.8333, 0.1213], ["N", 0.5, 0.3333, 0.1213], ["N", 0.6667, 0.6667, 0.1213], ["N", 0.8333, 1.0, 0.1213], ["N", 0.6667, 0.1667, 0.1213], ["N", 0.8333, 0.5, 0.1213], ["N", 0.0, 0.8333, 0.1213], ["N", 1.0, 0.3333, 0.1213], ["Ga", 0.1667, 0.6667, 0.162], ["Ga", 0.3333, 1.0, 0.162], ["Ga", 0.1667, 0.1667, 0.162], ["Ga", 0.3333, 0.5, 0.162], ["Ga", 0.5, 0.8333, 0.162], ["Ga", 0.5, 0.3333, 0.162], ["Ga", 0.6667, 0.6667, 0.162], ["Ga", 0.8333, 1.0, 0.162], ["Ga", 0.6667, 0.1667, 0.162], ["Ga", 0.8333, 0.5, 0.162], ["Ga", 0.0, 0.8333, 0.162], ["Ga", 1.0, 0.3333, 0.162], ["N", 0.0, 0.5, 0.1753], ["N", 0.1667, 0.8333, 0.1753], ["N", 0.0, 0.0, 0.1753], ["N", 0.1667, 0.3333, 0.1753], ["N", 0.3333, 0.6667, 0.1753], ["N", 0.3333, 0.1667, 0.1753], ["N", 0.5, 0.5, 0.1753], ["N", 0.6667, 0.8333, 0.1753], ["N", 0.5, 0.0, 0.1753], ["N", 0.6667, 0.3333, 0.1753], ["N", 0.8333, 0.6667, 0.1753], ["N", 0.8333, 0.1667, 0.1753], ["Ga", 0.0, 0.5, 0.216], ["Ga", 0.1667, 0.8333, 0.216], ["Ga", 0.0, 0.0, 0.216], ["Ga", 0.1667, 0.3333, 0.216], ["Ga", 0.3333, 0.6667, 0.216], ["Ga", 0.3333, 0.1667, 0.216], ["Ga", 0.5, 0.5, 0.216], ["Ga", 0.6667, 0.8333, 0.216], ["Ga", 0.5, 0.0, 0.216], ["Ga", 0.6667, 0.3333, 0.216], ["Ga", 0.8333, 0.6667, 0.216], ["Ga", 0.8333, 0.1667, 0.216], ["N", 0.1667, 0.6667, 0.2294], ["N", 0.3333, 1.0, 0.2294], ["N", 0.1667, 0.1667, 0.2294], ["N", 0.3333, 0.5, 0.2294], ["N", 0.5, 0.8333, 0.2294], ["N", 0.5, 0.3333, 0.2294], ["N", 0.6667, 0.6667, 0.2294], ["N", 0.8333, 1.0, 0.2294], ["N", 0.6667, 0.1667, 0.2294], ["N", 0.8333, 0.5, 0.2294], ["N", 0.0, 0.8333, 0.2294], ["N", 1.0, 0.3333, 0.2294], ["H", 0.3333, 1.0, 0.2506], ["H", 0.1667, 0.1667, 0.2506], ["H", 0.3333, 0.5, 0.2506], ["H", 0.5, 0.8333, 0.2506], ["H", 0.6667, 0.6667, 0.2506], ["H", 0.6667, 0.1667, 0.2506], ["H", 0.8333, 0.5, 0.2506], ["H", 0.0, 0.8333, 0.2506], ["H", 1.0, 0.3333, 0.2506], ["O", 0.8423, 0.8406, 0.9091], ["Ga", 0.2298, 0.1449, 0.7961], ["Ti", 0.6235, 0.3164, 0.6927], ["O", 0.9116, 0.9531, 0.8508], ["O", 0.0542, 0.7135, 0.6721], ["O", 0.9796, 0.0158, 0.9611], ["O", 0.213, 0.6574, 0.8981], ["O", 0.5074, 0.8394, 0.9109], ["O", 0.2233, 0.5013, 0.7489], ["O", 0.8753, 0.3884, 0.9099], ["O", 0.0098, 0.5135, 0.9636], ["O", 0.9864, 0.4907, 0.6192], ["Ga", 0.2649, 0.8805, 0.796], ["O", 0.0919, 0.7803, 0.8213], ["Ga", 0.9949, 0.7879, 0.6452], ["O", 0.37, 0.4333, 0.9113], ["O", 0.1218, 0.9509, 0.8707], ["Ga", 0.1095, 0.3587, 0.8283], ["O", 0.128, 0.5279, 0.816], ["Ga", 0.5088, 0.4187, 0.8852], ["Ga", 0.5565, 0.8369, 0.6888], ["O", 0.4872, 0.9878, 0.6225], ["O", 0.633, 0.2118, 0.8146], ["Ga", 0.9441, 0.5315, 0.6893], ["O", 0.7318, 0.1852, 0.7623], ["Ga", 0.8678, 0.3653, 0.9476], ["O", 0.8102, 0.6776, 0.9615], ["Ga", 0.4173, 0.6371, 0.7489], ["Ga", 0.131, 0.488, 0.6388], ["Ga", 0.8201, 0.2879, 0.7983], ["O", 0.5049, 0.5424, 0.862], ["Ga", 0.1588, 0.2108, 0.6949], ["Ga", 0.6691, 0.5045, 0.947], ["O", 0.2314, 0.1843, 0.7274], ["O", 0.7954, 0.4194, 0.7163], ["Ga", 0.4101, 0.3319, 0.7401], ["Ti", 0.0772, 0.4824, 0.894], ["O", 0.5254, 0.2037, 0.6614], ["O", 0.2756, 0.0243, 0.7722], ["O", 0.8562, 0.8229, 0.6573], ["O", 0.9842, 0.1286, 0.6761], ["Ga", 0.3266, 0.8367, 0.6381], ["O", 0.7822, 0.4859, 0.6685], ["O", 0.2869, 0.6574, 0.6234], ["O", 0.0973, 0.6065, 0.7159], ["O", 0.6747, 0.8431, 0.9622], ["O", 0.2389, 0.9364, 0.7082], ["O", 0.0664, 0.1386, 0.9072], ["Ga", 0.5319, 0.8056, 0.7977], ["O", 0.2171, 0.7406, 0.7715], ["O", 0.4934, 0.2316, 0.7246], ["O", 0.5259, 0.8282, 0.7595], ["Ga", 0.5096, 0.8203, 0.9475], ["O", 0.9648, 0.2854, 0.7187], ["O", 0.7073, 0.0431, 0.8454], ["Ga", 0.5484, 0.0451, 0.8344], ["Ga", 0.1376, 0.5573, 0.7757], ["O", 0.194, 0.3193, 0.9643], ["O", 0.1535, 0.3456, 0.6221], ["Ga", 0.8357, 0.8483, 0.9456], ["O", 0.3687, 0.8247, 0.674], ["O", 0.6483, 0.7992, 0.8251], ["O", 0.1697, 0.8486, 0.9631], ["Ga", 0.6858, 0.0016, 0.7542], ["O", 0.6329, 0.3666, 0.8643], ["Ga", 0.3409, 0.4732, 0.9463], ["O", 0.9516, 0.4228, 0.7713], ["Ga", 0.7886, 0.4509, 0.886], ["O", 0.4722, 0.9548, 0.9628], ["O", 0.8481, 0.6463, 0.6206], ["O", 0.2562, 0.4101, 0.6944], ["O", 0.5473, 0.4958, 0.6255], ["O", 0.5085, 0.4908, 0.9628], ["O", 0.3404, 0.2467, 0.8779], ["Ga", 0.8548, 0.3319, 0.7404], ["O", 0.4263, 0.6909, 0.7111], ["O", 0.2547, 0.1958, 0.6653], ["Ti", 0.8203, 0.0126, 0.8242], ["Ga", 0.8344, 0.1372, 0.6931], ["Ga", 0.033, 0.2001, 0.9422], ["Ga", 0.4547, 0.5369, 0.6958], ["Ga", 0.0623, 0.9299, 0.8322], ["O", 0.8411, 0.4561, 0.8168], ["O", 0.0028, 0.0282, 0.6207], ["O", 0.489, 0.5177, 0.7338], ["O", 0.6906, 0.8176, 0.6194], ["O", 0.0415, 0.0284, 0.8034], ["O", 0.6699, 0.4896, 0.9095], ["Ga", 0.2113, 0.3045, 0.8914], ["Ga", 0.4435, 0.3071, 0.6487], ["O", 0.6856, 0.9774, 0.6647], ["O", 0.7998, 0.1235, 0.6227], ["O", 0.1039, 0.38, 0.9208], ["O", 0.7361, 0.2223, 0.6788], ["O", 0.2473, 0.3218, 0.8193], ["Ga", 0.6533, 0.3835, 0.8256], ["Ga", 0.6492, 0.1319, 0.6443], ["O", 0.7077, 0.988, 0.7166], ["O", 0.8733, 0.2028, 0.9591], ["O", 0.1293, 0.3817, 0.8675], ["O", 0.3186, 0.9517, 0.911], ["Ga", 0.3107, 0.077, 0.8646], ["Ga", 0.1543, 0.1849, 0.6349], ["Ga", 0.1386, 0.4598, 0.7124], ["O", 0.5889, 0.483, 0.81], ["O", 0.4171, 0.7664, 0.8587], ["Ga", 0.2125, 0.7735, 0.6975], ["O", 0.7021, 0.3641, 0.9612], ["O", 0.4206, 0.6088, 0.7893], ["O", 0.7457, 0.979, 0.7889], ["Ga", 0.8265, 0.975, 0.6416], ["O", 0.9307, 0.2255, 0.8169], ["O", 0.3689, 0.6456, 0.9613], ["Ga", 0.4174, 0.4497, 0.8027], ["Ga", 0.301, 0.0578, 0.7348], ["Ti", 0.3733, 0.8335, 0.8891], ["O", 0.2794, 0.0576, 0.8253], ["Ti", 0.3238, 0.9823, 0.9471], ["Ga", 0.5416, 0.71, 0.8545], ["O", 0.6854, 0.3036, 0.6184], ["O", 0.5187, 0.4118, 0.6823], ["O", 0.0575, 0.4594, 0.6731], ["O", 0.4371, 0.0151, 0.8653], ["O", 0.9638, 0.5391, 0.8681], ["Ga", 0.978, 0.9671, 0.8873], ["Ga", 0.0099, 0.592, 0.8303], ["Ga", 0.6753, 0.6733, 0.6429], ["O", 0.5688, 0.6817, 0.6718], ["O", 0.1672, 0.8483, 0.6236], ["Ga", 0.8186, 0.4688, 0.6328], ["O", 0.3639, 0.3019, 0.7766], ["O", 0.4418, 0.9077, 0.8086], ["O", 0.3568, 0.1482, 0.9615], ["O", 0.3269, 0.2241, 0.617]]}, "structure_after_r2scan": {"lattice_angstrom": [[9.567, 5.524, 0.0], [-9.567, 5.524, 0.0], [0.0, 0.0, 48.086]], "sites_fractional": [["Ga", 0.9956, 0.4991, 0.5811], ["Ga", 0.1623, 0.8357, 0.5841], ["Ga", 0.9954, 0.0031, 0.5821], ["Ga", 0.1637, 0.3368, 0.5831], ["Ga", 0.3266, 0.6645, 0.5851], ["Ga", 0.3318, 0.1714, 0.5822], ["Ga", 0.5036, 0.4968, 0.587], ["Ga", 0.664, 0.8303, 0.5825], ["Ga", 0.4973, 0.9989, 0.5838], ["Ga", 0.6636, 0.3253, 0.5811], ["Ga", 0.8314, 0.6652, 0.5817], ["Ga", 0.8268, 0.1621, 0.5851], ["N", 0.1638, 0.6691, 0.5701], ["N", 0.3304, 0.0015, 0.5708], ["N", 0.1625, 0.1693, 0.5694], ["N", 0.3362, 0.5017, 0.5723], ["N", 0.4939, 0.8293, 0.5712], ["N", 0.5012, 0.3346, 0.5698], ["N", 0.6633, 0.6622, 0.57], ["N", 0.8288, 0.9989, 0.5694], ["N", 0.6625, 0.1592, 0.5691], ["N", 0.829, 0.4975, 0.5688], ["N", 0.9977, 0.8358, 0.5704], ["N", 0.9944, 0.3301, 0.5701], ["Ga", 0.167, 0.6676, 0.5296], ["Ga", 0.3333, 0.0003, 0.5298], ["Ga", 0.166, 0.1672, 0.5292], ["Ga", 0.3348, 0.5008, 0.5306], ["Ga", 0.4989, 0.8328, 0.5301], ["Ga", 0.5005, 0.3346, 0.5295], ["Ga", 0.6655, 0.6654, 0.5297], ["Ga", 0.8327, 0.0004, 0.5294], ["Ga", 0.6665, 0.1651, 0.5292], ["Ga", 0.8327, 0.4996, 0.5288], ["Ga", 0.0001, 0.8339, 0.5295], ["Ga", 0.9987, 0.3318, 0.5296], ["N", 0.0, 0.5, 0.5162], ["N", 0.1667, 0.8333, 0.5162], ["N", 0.0, 0.0, 0.5162], ["N", 0.1667, 0.3333, 0.5162], ["N", 0.3333, 0.6667, 0.5162], ["N", 0.3333, 0.1667, 0.5162], ["N", 0.5, 0.5, 0.5162], ["N", 0.6667, 0.8333, 0.5162], ["N", 0.5, 0.0, 0.5162], ["N", 0.6667, 0.3333, 0.5162], ["N", 0.8333, 0.6667, 0.5162], ["N", 0.8333, 0.1667, 0.5162], ["Ga", 0.0, 0.5, 0.4755], ["Ga", 0.1667, 0.8333, 0.4755], ["Ga", 0.0, 0.0, 0.4755], ["Ga", 0.1667, 0.3333, 0.4755], ["Ga", 0.3333, 0.6667, 0.4755], ["Ga", 0.3333, 0.1667, 0.4755], ["Ga", 0.5, 0.5, 0.4755], ["Ga", 0.6667, 0.8333, 0.4755], ["Ga", 0.5, 0.0, 0.4755], ["Ga", 0.6667, 0.3333, 0.4755], ["Ga", 0.8333, 0.6667, 0.4755], ["Ga", 0.8333, 0.1667, 0.4755], ["N", 0.1667, 0.6667, 0.4622], ["N", 0.3333, 1.0, 0.4622], ["N", 0.1667, 0.1667, 0.4622], ["N", 0.3333, 0.5, 0.4622], ["N", 0.5, 0.8333, 0.4622], ["N", 0.5, 0.3333, 0.4622], ["N", 0.6667, 0.6667, 0.4622], ["N", 0.8333, 1.0, 0.4622], ["N", 0.6667, 0.1667, 0.4622], ["N", 0.8333, 0.5, 0.4622], ["N", 0.0, 0.8333, 0.4622], ["N", 1.0, 0.3333, 0.4622], ["Ga", 0.1667, 0.6667, 0.4215], ["Ga", 0.3333, 1.0, 0.4215], ["Ga", 0.1667, 0.1667, 0.4215], ["Ga", 0.3333, 0.5, 0.4215], ["Ga", 0.5, 0.8333, 0.4215], ["Ga", 0.5, 0.3333, 0.4215], ["Ga", 0.6667, 0.6667, 0.4215], ["Ga", 0.8333, 1.0, 0.4215], ["Ga", 0.6667, 0.1667, 0.4215], ["Ga", 0.8333, 0.5, 0.4215], ["Ga", 0.0, 0.8333, 0.4215], ["Ga", 1.0, 0.3333, 0.4215], ["N", 0.0, 0.5, 0.4081], ["N", 0.1667, 0.8333, 0.4081], ["N", 0.0, 0.0, 0.4081], ["N", 0.1667, 0.3333, 0.4081], ["N", 0.3333, 0.6667, 0.4081], ["N", 0.3333, 0.1667, 0.4081], ["N", 0.5, 0.5, 0.4081], ["N", 0.6667, 0.8333, 0.4081], ["N", 0.5, 0.0, 0.4081], ["N", 0.6667, 0.3333, 0.4081], ["N", 0.8333, 0.6667, 0.4081], ["N", 0.8333, 0.1667, 0.4081], ["Ga", 0.0, 0.5, 0.3674], ["Ga", 0.1667, 0.8333, 0.3674], ["Ga", 0.0, 0.0, 0.3674], ["Ga", 0.1667, 0.3333, 0.3674], ["Ga", 0.3333, 0.6667, 0.3674], ["Ga", 0.3333, 0.1667, 0.3674], ["Ga", 0.5, 0.5, 0.3674], ["Ga", 0.6667, 0.8333, 0.3674], ["Ga", 0.5, 0.0, 0.3674], ["Ga", 0.6667, 0.3333, 0.3674], ["Ga", 0.8333, 0.6667, 0.3674], ["Ga", 0.8333, 0.1667, 0.3674], ["N", 0.1667, 0.6667, 0.3541], ["N", 0.3333, 1.0, 0.3541], ["N", 0.1667, 0.1667, 0.3541], ["N", 0.3333, 0.5, 0.3541], ["N", 0.5, 0.8333, 0.3541], ["N", 0.5, 0.3333, 0.3541], ["N", 0.6667, 0.6667, 0.3541], ["N", 0.8333, 1.0, 0.3541], ["N", 0.6667, 0.1667, 0.3541], ["N", 0.8333, 0.5, 0.3541], ["N", 0.0, 0.8333, 0.3541], ["N", 1.0, 0.3333, 0.3541], ["H", 0.3333, 1.0, 0.3329], ["H", 0.1667, 0.1667, 0.3329], ["H", 0.3333, 0.5, 0.3329], ["H", 0.5, 0.8333, 0.3329], ["H", 0.6667, 0.6667, 0.3329], ["H", 0.6667, 0.1667, 0.3329], ["H", 0.8333, 0.5, 0.3329], ["H", 0.0, 0.8333, 0.3329], ["H", 1.0, 0.3333, 0.3329], ["Ga", 0.0059, 0.5053, 0.0004], ["Ga", 0.1679, 0.8339, 0.0003], ["Ga", 0.0043, 0.0054, 0.9994], ["Ga", 0.1706, 0.3326, 0.0018], ["Ga", 0.3356, 0.6642, 0.9996], ["Ga", 0.3377, 0.1667, 0.9985], ["Ga", 0.5031, 0.5008, 0.0013], ["Ga", 0.6699, 0.8349, 0.0012], ["Ga", 0.5, 0.9976, 0.001], ["Ga", 0.6717, 0.3367, 0.0003], ["Ga", 0.8363, 0.6697, 0.0004], ["Ga", 0.841, 0.1704, 0.9982], ["N", 0.1738, 0.6701, 0.0134], ["N", 0.3364, 0.0009, 0.014], ["N", 0.1714, 0.1656, 0.0135], ["N", 0.3364, 0.5002, 0.0138], ["N", 0.5016, 0.8314, 0.0135], ["N", 0.5035, 0.3333, 0.0132], ["N", 0.6686, 0.6683, 0.014], ["N", 0.8361, 0.0039, 0.0132], ["N", 0.6711, 0.1672, 0.0116], ["N", 0.8367, 0.5043, 0.014], ["N", 0.0012, 0.8368, 0.0129], ["N", 0.0039, 0.3346, 0.0136], ["Ga", 0.1679, 0.6673, 0.0538], ["Ga", 0.3335, 0.0004, 0.054], ["Ga", 0.1675, 0.1659, 0.0539], ["Ga", 0.3337, 0.5003, 0.0543], ["Ga", 0.4998, 0.8327, 0.054], ["Ga", 0.5, 0.3326, 0.0537], ["Ga", 0.6671, 0.6669, 0.0543], ["Ga", 0.8341, 0.0012, 0.0537], ["Ga", 0.6677, 0.1668, 0.0533], ["Ga", 0.8338, 0.501, 0.0541], ["Ga", 0.0001, 0.834, 0.0537], ["Ga", 0.0001, 0.3333, 0.0539], ["N", 0.0, 0.5, 0.0673], ["N", 0.1667, 0.8333, 0.0673], ["N", 0.0, 0.0, 0.0673], ["N", 0.1667, 0.3333, 0.0673], ["N", 0.3333, 0.6667, 0.0673], ["N", 0.3333, 0.1667, 0.0673], ["N", 0.5, 0.5, 0.0673], ["N", 0.6667, 0.8333, 0.0673], ["N", 0.5, 0.0, 0.0673], ["N", 0.6667, 0.3333, 0.0673], ["N", 0.8333, 0.6667, 0.0673], ["N", 0.8333, 0.1667, 0.0673], ["Ga", 0.0, 0.5, 0.108], ["Ga", 0.1667, 0.8333, 0.108], ["Ga", 0.0, 0.0, 0.108], ["Ga", 0.1667, 0.3333, 0.108], ["Ga", 0.3333, 0.6667, 0.108], ["Ga", 0.3333, 0.1667, 0.108], ["Ga", 0.5, 0.5, 0.108], ["Ga", 0.6667, 0.8333, 0.108], ["Ga", 0.5, 0.0, 0.108], ["Ga", 0.6667, 0.3333, 0.108], ["Ga", 0.8333, 0.6667, 0.108], ["Ga", 0.8333, 0.1667, 0.108], ["N", 0.1667, 0.6667, 0.1213], ["N", 0.3333, 1.0, 0.1213], ["N", 0.1667, 0.1667, 0.1213], ["N", 0.3333, 0.5, 0.1213], ["N", 0.5, 0.8333, 0.1213], ["N", 0.5, 0.3333, 0.1213], ["N", 0.6667, 0.6667, 0.1213], ["N", 0.8333, 1.0, 0.1213], ["N", 0.6667, 0.1667, 0.1213], ["N", 0.8333, 0.5, 0.1213], ["N", 0.0, 0.8333, 0.1213], ["N", 1.0, 0.3333, 0.1213], ["Ga", 0.1667, 0.6667, 0.162], ["Ga", 0.3333, 1.0, 0.162], ["Ga", 0.1667, 0.1667, 0.162], ["Ga", 0.3333, 0.5, 0.162], ["Ga", 0.5, 0.8333, 0.162], ["Ga", 0.5, 0.3333, 0.162], ["Ga", 0.6667, 0.6667, 0.162], ["Ga", 0.8333, 1.0, 0.162], ["Ga", 0.6667, 0.1667, 0.162], ["Ga", 0.8333, 0.5, 0.162], ["Ga", 0.0, 0.8333, 0.162], ["Ga", 1.0, 0.3333, 0.162], ["N", 0.0, 0.5, 0.1753], ["N", 0.1667, 0.8333, 0.1753], ["N", 0.0, 0.0, 0.1753], ["N", 0.1667, 0.3333, 0.1753], ["N", 0.3333, 0.6667, 0.1753], ["N", 0.3333, 0.1667, 0.1753], ["N", 0.5, 0.5, 0.1753], ["N", 0.6667, 0.8333, 0.1753], ["N", 0.5, 0.0, 0.1753], ["N", 0.6667, 0.3333, 0.1753], ["N", 0.8333, 0.6667, 0.1753], ["N", 0.8333, 0.1667, 0.1753], ["Ga", 0.0, 0.5, 0.216], ["Ga", 0.1667, 0.8333, 0.216], ["Ga", 0.0, 0.0, 0.216], ["Ga", 0.1667, 0.3333, 0.216], ["Ga", 0.3333, 0.6667, 0.216], ["Ga", 0.3333, 0.1667, 0.216], ["Ga", 0.5, 0.5, 0.216], ["Ga", 0.6667, 0.8333, 0.216], ["Ga", 0.5, 0.0, 0.216], ["Ga", 0.6667, 0.3333, 0.216], ["Ga", 0.8333, 0.6667, 0.216], ["Ga", 0.8333, 0.1667, 0.216], ["N", 0.1667, 0.6667, 0.2294], ["N", 0.3333, 1.0, 0.2294], ["N", 0.1667, 0.1667, 0.2294], ["N", 0.3333, 0.5, 0.2294], ["N", 0.5, 0.8333, 0.2294], ["N", 0.5, 0.3333, 0.2294], ["N", 0.6667, 0.6667, 0.2294], ["N", 0.8333, 1.0, 0.2294], ["N", 0.6667, 0.1667, 0.2294], ["N", 0.8333, 0.5, 0.2294], ["N", 0.0, 0.8333, 0.2294], ["N", 1.0, 0.3333, 0.2294], ["H", 0.3333, 1.0, 0.2506], ["H", 0.1667, 0.1667, 0.2506], ["H", 0.3333, 0.5, 0.2506], ["H", 0.5, 0.8333, 0.2506], ["H", 0.6667, 0.6667, 0.2506], ["H", 0.6667, 0.1667, 0.2506], ["H", 0.8333, 0.5, 0.2506], ["H", 0.0, 0.8333, 0.2506], ["H", 1.0, 0.3333, 0.2506], ["O", 0.8439, 0.8475, 0.9098], ["Ga", 0.2169, 0.1539, 0.7966], ["Ti", 0.6152, 0.3212, 0.6929], ["O", 0.8889, 0.9396, 0.8513], ["O", 0.0471, 0.7198, 0.6719], ["O", 0.9804, 0.0213, 0.9612], ["O", 0.217, 0.6661, 0.8951], ["O", 0.5093, 0.8493, 0.9102], ["O", 0.2107, 0.509, 0.7487], ["O", 0.8763, 0.3927, 0.9097], ["O", 0.0083, 0.5156, 0.9635], ["O", 0.9836, 0.493, 0.6194], ["Ga", 0.2481, 0.8908, 0.7964], ["O", 0.0771, 0.788, 0.8216], ["Ga", 0.9876, 0.7911, 0.6447], ["O", 0.3685, 0.4405, 0.9101], ["O", 0.122, 0.9731, 0.8708], ["Ga", 0.0957, 0.3665, 0.8279], ["O", 0.1152, 0.5367, 0.8159], ["Ga", 0.5155, 0.4415, 0.8848], ["Ga", 0.549, 0.8456, 0.6896], ["O", 0.4829, 0.9913, 0.6226], ["O", 0.6211, 0.2249, 0.8142], ["Ga", 0.9352, 0.5386, 0.6897], ["O", 0.7165, 0.1879, 0.7626], ["Ga", 0.8656, 0.3688, 0.9472], ["O", 0.809, 0.6812, 0.962], ["Ga", 0.4059, 0.6445, 0.7494], ["Ga", 0.1268, 0.4913, 0.6396], ["Ga", 0.8077, 0.2986, 0.7985], ["O", 0.5913, 0.6203, 0.8742], ["Ga", 0.1492, 0.2198, 0.6951], ["Ga", 0.6672, 0.5074, 0.9477], ["O", 0.2228, 0.1952, 0.7276], ["O", 0.785, 0.4222, 0.7163], ["Ga", 0.4038, 0.3386, 0.7403], ["Ti", 0.077, 0.4912, 0.8934], ["O", 0.5188, 0.2106, 0.6613], ["O", 0.2479, 0.0269, 0.7716], ["O", 0.8477, 0.8242, 0.6571], ["O", 0.9741, 0.1314, 0.6763], ["Ga", 0.3218, 0.8406, 0.6383], ["O", 0.7751, 0.492, 0.6683], ["O", 0.2831, 0.6609, 0.6237], ["O", 0.0876, 0.6143, 0.7159], ["O", 0.6732, 0.8455, 0.9621], ["O", 0.2308, 0.9455, 0.7077], ["O", 0.0622, 0.1487, 0.9064], ["Ga", 0.4937, 0.7974, 0.7998], ["O", 0.2088, 0.7497, 0.7722], ["O", 0.4839, 0.2371, 0.7244], ["O", 0.5216, 0.8333, 0.7619], ["Ga", 0.5095, 0.8244, 0.9466], ["O", 0.9542, 0.2889, 0.7188], ["O", 0.6994, 0.0441, 0.8403], ["Ga", 0.5436, 0.0553, 0.8333], ["Ga", 0.1244, 0.5653, 0.7756], ["O", 0.1938, 0.3237, 0.9638], ["O", 0.1496, 0.3492, 0.6224], ["Ga", 0.836, 0.8529, 0.9461], ["O", 0.362, 0.832, 0.6744], ["O", 0.6424, 0.8061, 0.8193], ["O", 0.1703, 0.8471, 0.9628], ["Ga", 0.6787, 0.0048, 0.7548], ["O", 0.6297, 0.3746, 0.8649], ["Ga", 0.338, 0.4784, 0.9452], ["O", 0.9381, 0.4305, 0.7709], ["Ga", 0.7854, 0.4551, 0.8867], ["O", 0.4725, 0.9577, 0.9627], ["O", 0.8484, 0.6491, 0.62], ["O", 0.2471, 0.4189, 0.6941], ["O", 0.542, 0.5009, 0.6257], ["O", 0.5047, 0.4934, 0.9625], ["O", 0.3436, 0.2693, 0.8739], ["Ga", 0.8416, 0.3321, 0.7407], ["O", 0.419, 0.6999, 0.7119], ["O", 0.2475, 0.2034, 0.666], ["Ti", 0.8219, 0.0178, 0.8197], ["Ga", 0.824, 0.14, 0.6935], ["Ga", 0.0329, 0.2085, 0.9416], ["Ga", 0.4459, 0.5447, 0.6966], ["Ga", 0.048, 0.9344, 0.8337], ["O", 0.8277, 0.4719, 0.8158], ["O", 0.9987, 0.0299, 0.6209], ["O", 0.4779, 0.5242, 0.7346], ["O", 0.6841, 0.821, 0.6197], ["O", 0.0292, 0.0427, 0.8065], ["O", 0.6672, 0.4838, 0.9111], ["Ga", 0.2096, 0.3119, 0.8901], ["Ga", 0.4357, 0.3131, 0.6497], ["O", 0.6794, 0.9825, 0.6647], ["O", 0.7959, 0.126, 0.6226], ["O", 0.109, 0.3936, 0.9207], ["O", 0.7276, 0.2264, 0.6788], ["O", 0.2284, 0.324, 0.8174], ["Ga", 0.6426, 0.3953, 0.8265], ["Ga", 0.6443, 0.1362, 0.6445], ["O", 0.6919, 0.9921, 0.7167], ["O", 0.8735, 0.2073, 0.9589], ["O", 0.125, 0.3887, 0.8668], ["O", 0.3191, 0.9519, 0.9108], ["Ga", 0.3103, 0.093, 0.8628], ["Ga", 0.1488, 0.1873, 0.6352], ["Ga", 0.1273, 0.4656, 0.7126], ["O", 0.5568, 0.4909, 0.8194], ["O", 0.4358, 0.7799, 0.8571], ["Ga", 0.2039, 0.7816, 0.6975], ["O", 0.7015, 0.3672, 0.9618], ["O", 0.3933, 0.6067, 0.7897], ["O", 0.7834, 0.0029, 0.7837], ["Ga", 0.8207, 0.9787, 0.6421], ["O", 0.9193, 0.2381, 0.8165], ["O", 0.3681, 0.6504, 0.9608], ["Ga", 0.4003, 0.4528, 0.8021], ["Ga", 0.2862, 0.0646, 0.7348], ["Ti", 0.3788, 0.8416, 0.8871], ["O", 0.2699, 0.0632, 0.8241], ["Ti", 0.3233, 0.9827, 0.9466], ["Ga", 0.5755, 0.7388, 0.8536], ["O", 0.6848, 0.3067, 0.6186], ["O", 0.5122, 0.4206, 0.6828], ["O", 0.0467, 0.4637, 0.6732], ["O", 0.4319, 0.0241, 0.8642], ["O", 0.959, 0.5449, 0.8681], ["Ga", 0.9689, 0.9747, 0.887], ["Ga", 0.9976, 0.5998, 0.8306], ["Ga", 0.6645, 0.6774, 0.6438], ["O", 0.5584, 0.6885, 0.6722], ["O", 0.1632, 0.8509, 0.6234], ["Ga", 0.8164, 0.4722, 0.6332], ["O", 0.3657, 0.3082, 0.7772], ["O", 0.4251, 0.917, 0.8084], ["O", 0.3542, 0.1484, 0.9612], ["O", 0.3215, 0.2265, 0.6175]]}, "definitions": "The barrier for holes is the channel's valence edge less the insulator's, and that for electrons is the insulator's conduction edge less the channel's. By our own rule, the glass's valence edge passes over one filled level for every 20 anions, which in oxides usually puts it 0.2 to 0.7 eV under the highest, and with nitrogen can put it further. Its conduction edge passes over up to as many empty levels that are spread over fewer than ten atoms.", "run_times": ["r²SCAN and HSE06 on the channel's crystal (4 atoms): 11 s on 16 vCPUs (Intel Xeon).", "melt, quench and vibrations of the glass with PET-MAD, 6 runs (120 atoms): 1,070 to 3,274 s each on 4 vCPUs (AMD EPYC, Intel Xeon).", "r²SCAN relaxation of the glass in the DFT code, 6 runs (120 atoms): 166 to 704 s each on 16 vCPUs (AMD EPYC, Intel Xeon).", "levels of the glass in the DFT code, once with HSE06 and twice with dielectric-dependent PBE0, 6 runs (120 atoms): 421 to 1,448 s each on 16 vCPUs (AMD EPYC, Intel Xeon).", "melt and quench of the insulator on the channel with PET-MAD, 10 runs (302 atoms): 1,034 to 2,246 s each on 16 vCPUs (AMD EPYC, Intel Xeon).", "r²SCAN relaxation of the stack in the DFT code, 10 runs (392 atoms): 393 to 723 s each on 16 vCPUs (AMD EPYC, Intel Xeon)."]}